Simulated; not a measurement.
{"formula": "Zn2Sn2Sb3As", "space_group": "C2", "property": "electric field gradients and quadrupole couplings", "method": {"name": "r²SCAN+rVV10", "program": "dft", "known_error": "In our tests on 74 crystals, 83 quadrupole couplings of various elements lay typically 10% from the measured ones, and within 25% four times in five, though small ones can be far off."}, "notes": ["The gradients are for atoms at rest. Vzz is the tensor's principal value of largest size. A coupling is the size of eQVzz/h, for the isotope's tabulated quadrupole moment Q (Stone, IAEA, INDC(NDS)-0833, 2021). A site's number counts its element's sites in the structure's order.", "Spin–orbit coupling is left out, which can move the gradients at and beside Sn and Sb. In our tests it moved some heavy elements' by next to nothing, and Bi's in Bi₂Se₃ by over half.", "The remaining notes are on the crystal's structure and ground state.", "With spin–orbit coupling a gap in r²SCAN+rVV10 is usually too narrow, so it needn't be nearer the real one than the gap without."], "caution": "Some of these results are doubtful; see the notes after them.", "structure": {"cell": {"a": 13.812, "b": 6.175, "c": 6.168, "beta": 116.41}, "sites": [["Zn", "4c", 0.1188, 0, 0.8542], ["Sn", "4c", 0.1221, 0.5257, 0.3825], ["Sb", "2a", 0, 0.2393, 0], ["Sb", "4c", 0.2496, 0.2633, 0.7793], ["As", "2b", 0, 0.7845, 0.5]], "relaxed_in": "r²SCAN+rVV10", "starting_structure": "a calculated one from the Open Quantum Materials Database"}, "values": {"sites": {"Zn": {"Vzz_1e21_V_per_m2": -1.18, "asymmetry": 0.32, "isotope": "67Zn", "quadrupole_coupling_size_MHz": 3.47, "highest_NQR_line_MHz": 1.02}, "Sn": {"Vzz_1e21_V_per_m2": -2.17, "asymmetry": 0.93}, "Sb1": {"Vzz_1e21_V_per_m2": -25.9, "asymmetry": 0.56, "isotope": "121Sb", "quadrupole_coupling_size_MHz": 340, "highest_NQR_line_MHz": 96.8}, "Sb2": {"Vzz_1e21_V_per_m2": -26.5, "asymmetry": 0.61, "isotope": "121Sb", "quadrupole_coupling_size_MHz": 348, "highest_NQR_line_MHz": 98.0}, "As": {"Vzz_1e21_V_per_m2": -15.4, "asymmetry": 0.64, "Vzz_axis": "at 33° to its shortest bond (to Zn)", "isotope": "75As", "quadrupole_coupling_size_MHz": 116, "highest_NQR_line_MHz": 61.9}}}, "ground_state": {"method": "r²SCAN+rVV10", "program": "dft", "energy_above_hull_meV_per_atom": 11, "magnetic_order": "none"}, "notes_on_the_results": {"notes": ["By Löwdin's projections, As's p orbital along the axis of Vzz holds 1.57 electrons, and the two across it 1.21 each on average. These counts move charge from anions to cations, so they compare only between sites with like neighbours, and to about 0.03 electron. They can explain a change of tens of percent in a gradient, but no smaller one.", "Where the asymmetry is near 1, Vzz's sign and axis say little.", "The remaining notes are on the crystal's structure and ground state.", "In r²SCAN+rVV10, a gap as narrow as this crystal's is often half the real one, or less."]}, "run_times": {"this_property": ["r²SCAN+rVV10 single point with electric field gradients (8 atoms, 180 k-points): 41 s on 4 vCPUs (AMD EPYC).", "r²SCAN+rVV10 single point (8 atoms, 180 k-points): 49 s on 4 vCPUs (AMD EPYC).", "Together these used 6.0 vCPU-minutes."]}}